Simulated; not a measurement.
{"formula": "CaBi6O4(PO4)4", "space_group": "P-1", "property": "Seebeck coefficient against doping and temperature", "of": {"carriers": "electrons"}, "method": {"name": "Boltzmann equation at a constant relaxation time, on HSE06's bands with spin–orbit coupling, as our own script fitted them to its levels and r²SCAN's", "program": "The DFT code and BoltzTraP2 26.3.1", "known_error": "In our only tests with gaps over 1 eV in r²SCAN, on three oxides and TiCoSb, whose gaps reach 2.2 eV, it fell short of all 14 measured coefficients, typically by a third. Our checks add no k-points between the lines that a note describes, so a value can occasionally be off by several times what they show, above all where many bands cross near an edge, as in a supercell."}, "notes": ["Each mass is that of one parabolic band with as many electrons and the same conductivity or Seebeck coefficient.", "The values without an axis are for grains of all orientations side by side. In so low a symmetry the axes are the conductivity's principal ones, which are found anew at each doping and temperature.", "While one sign of carrier conducts, the coefficient depends on how the relaxation time changes with energy, and not on its length. The second set of values has scattering in proportion to the density of states, which in doped crystals missed measurements by more, nearly always falling short, and sometimes had the wrong sign.", "The highest power factor is sought among the dopings of 10¹⁷ to 10²¹ per cm³ that give the coefficient the carriers' own sign, and leave the Fermi level within 0.5 eV of the gap.", "Doping only moves the Fermi level in the static crystal's bands, which is crude at 10²¹ per cm³. Phonon drag and polarons are left out, and whether the crystal can be so doped or so heated isn't calculated.", "The remaining notes are on the crystal's structure and ground state.", "With spin–orbit coupling a gap in r²SCAN is usually too narrow, so it needn't be nearer the real one than the gap without."], "values": {"net_doping_per_cm3": [1e+18, 1e+19, 1e+20, 1e+21], "seebeck_coefficient_microvolt_per_K": {"300 K": [-659, -461, -265, -85], "600 K": [-719, -521, -323, -125], "900 K": [-745, -547, -348, -147]}, "seebeck_coefficient_with_scattering_by_density_of_states_microvolt_per_K": {"300 K": [-614, -416, -221, -60], "600 K": [-697, -499, -302, -120], "900 K": [-738, -540, -342, -149]}, "seebeck_coefficient_by_axis_microvolt_per_K": {"best conducting": {"300 K": [-661, -463, -267, -84], "600 K": [-717, -518, -320, -119], "900 K": [-738, -540, -341, -137]}, "second": {"300 K": [-650, -452, -257, -87], "600 K": [-726, -528, -330, -139], "900 K": [-761, -562, -364, -168]}, "third": {"300 K": [-657, -459, -262, -87], "600 K": [-737, -539, -342, -161], "900 K": [-787, -589, -392, -201]}}, "conductivity_over_relaxation_time_1e18_per_ohm_m_s": {"300 K": [0.011, 0.11, 1.1, 8.8], "600 K": [0.0083, 0.083, 0.82, 6.8], "900 K": [0.0065, 0.065, 0.64, 5.5]}, "conductivity_over_relaxation_time_by_axis_1e18_per_ohm_m_s": {"best conducting": {"300 K": [0.027, 0.27, 2.6, 21], "600 K": [0.019, 0.19, 1.9, 16], "900 K": [0.015, 0.15, 1.5, 12]}, "second": {"300 K": [0.006, 0.06, 0.58, 4.4], "600 K": [0.0043, 0.043, 0.43, 3.6], "900 K": [0.0036, 0.036, 0.35, 3.2]}, "third": {"300 K": [0.0016, 0.016, 0.16, 1.2], "600 K": [0.0012, 0.012, 0.12, 1.0], "900 K": [0.0011, 0.011, 0.11, 1.0]}}, "fermi_level_above_the_conduction_band_bottom_eV": {"300 K": [-0.14, -0.08, -0.02, 0.07], "600 K": [-0.34, -0.22, -0.1, 0.05], "900 K": [-0.55, -0.37, -0.19, 0.02]}, "conductivity_mass_in_electron_masses": {"300 K": [2.5, 2.5, 2.5, 3.2], "600 K": [3.4, 3.4, 3.4, 4.1], "900 K": [4.3, 4.3, 4.4, 5.1]}, "seebeck_mass_in_electron_masses": {"300 K": [3.6, 3.6, 3.6, 3.0], "600 K": [2.9, 2.9, 2.8, 2.4], "900 K": [2.3, 2.3, 2.3, 2.0]}, "highest_power_factor_over_relaxation_time_1e10_W_per_m_K2_s": {"300 K": 9.8, "600 K": 13, "900 K": 13}, "doping_at_that_power_factor_per_cm3": {"300 K": 3e+20, "600 K": 5e+20, "900 K": 6e+20}, "seebeck_coefficient_at_that_power_factor_microvolt_per_K": {"300 K": -172, "600 K": -191, "900 K": -194}, "gap_of_these_bands_eV": 4.4}, "structure": {"cell": {"a": 6.913, "b": 7.587, "c": 9.232, "alpha": 107.04, "beta": 93.77, "gamma": 112.47}, "sites": [["Ca", "1a", 0, 0, 0], ["Bi", "2i", 0.1895, 0.6973, 0.6748], ["Bi", "2i", 0.3372, 0.1327, 0.5123], ["Bi", "2i", 0.4315, 0.788, 0.0823], ["P", "2i", 0.0513, 0.2665, 0.7621], ["P", "2i", 0.3391, 0.3893, 0.2522], ["O", "2i", 0.0542, 0.7967, 0.4095], ["O", "2i", 0.1104, 0.8298, 0.146], ["O", "2i", 0.1205, 0.2432, 0.2692], ["O", "2i", 0.1491, 0.5008, 0.834], ["O", "2i", 0.225, 0.1846, 0.7603], ["O", "2i", 0.3192, 0.9079, 0.9015], ["O", "2i", 0.3446, 0.3136, 0.0794], ["O", "2i", 0.3589, 0.6086, 0.3078], ["O", "2i", 0.4472, 0.9713, 0.6349], ["O", "2i", 0.4798, 0.6212, 0.6483]], "relaxed_in": "r²SCAN", "starting_structure": "a measured one from the Crystallography Open Database"}, "ground_state": {"method": "r²SCAN", "program": "dft", "energy_above_hull_meV_per_atom": 0, "magnetic_order": "none"}, "notes_on_the_results": {"notes": ["The bands are r²SCAN's, corrected by a fit to HSE06's own levels at 37 k-points. Near the edges the fit misses a point that is left out of it by about 5 meV, on average.", "The bands have a gap of 4.40 eV, against a gap of 3.62 eV in r²SCAN with spin–orbit coupling.", "Within 0.3 eV of their bottom, the conduction bands have minima at the zone-boundary point k = (0.5, −0.5, 0) (one valley) and at the zone-boundary point k = (0.5, 0, 0) (one valley, 0.18 eV higher). Here k is in the reciprocal axes of the conventional cell. Valleys with a barrier of under 15 meV between them count as one. Where two bands cross, the interpolation can make the crossing look like a valley.", "The sums count the calculated bands' states within 1.2 eV of the band edges, with BoltzTraP2's limit on the Fermi function's argument (fd._FD_XMAX) set to 60. For the second set, our script finds the mean squared velocity at each energy in bins of 0.005 meV, on up to eight randomly shifted k-meshes.", "BoltzTraP2 interpolated the bands from 1,588 k-points that symmetry leaves distinct, and misses further points near the edges by about 1 meV. The crystal's lattice planes lie up to 8.6 Å apart, so each k-point near a band edge was put on a line of 16 across the zone, at right angles to those planes. As a check, the sums were repeated with lines of half as many, and with a Fourier series that is smoother from one line to the next, each time with other random shifts. That changes the given tables of Seebeck coefficients and conductivities by 1% or less, with a coefficient's size taken as at least 86 μV/K and at most 500.", "The remaining notes are on the crystal's structure and ground state.", "Without spin–orbit coupling, a wide gap in r²SCAN of an oxide of Bi is typically within about 10% of the measured edge of absorption."]}, "run_times": {"this_property": ["r²SCAN+SOC single point with band energies, 7 runs (31 atoms, 24 k-points): from 26 s (bands at 7 k-points) to 95 s (bands at 55 k-points) on 16 vCPUs (AMD EPYC), summing to 8.6 min.", "Gaussian-process model of a hybrid's correction to the bands, 3 runs: 2 to 3 s each on 4 vCPUs (Intel Xeon), summing to 7 s.", "HSE06+SOC single point with band energies, 5 runs (31 atoms, 12 k-points, bands at 6 k-points, light settings): 1.7 to 2.0 min each on 32 vCPUs (AMD EPYC), summing to 9.2 min.", "r²SCAN+SOC single point with band energies, 21 runs (31 atoms, 24 k-points): from 68 s to 11 min (both of those: bands at 63 k-points) on 16 vCPUs (Intel Xeon), summing to 99 min.", "BoltzTraP2, band interpolation and Boltzmann transport, 3 runs (31 atoms, 19 bands): from 24 s (796 irreducible k-points) to 52 s (1,588 irreducible k-points) on 4 vCPUs (AMD EPYC), summing to 1.8 min.", "BoltzTraP2, band interpolation and search for valleys (31 atoms, 19 bands, 270 irreducible k-points): 3 s on 4 vCPUs (AMD EPYC).", "Together these used 34 vCPU-hours."]}}